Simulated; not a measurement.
{"formula": "LiMn(PO4)(OH)", "space_group": "P-1", "property": "electric field gradients and quadrupole couplings", "method": {"name": "r²SCAN+U (U = 1.7 eV on Mn)", "program": "dft", "known_error": "In our tests on 74 crystals, none a known magnet or with a U, 83 quadrupole couplings lay typically 10% from the measured ones, but small ones can be far off, and in four salts with nearly degenerate d orbitals Fe's Mössbauer splittings were mostly 1.6 to 3 times too large."}, "notes": ["The gradients are for atoms at rest. Vzz is the tensor's principal value of largest size. A coupling is the size of eQVzz/h, for the isotope's tabulated quadrupole moment Q (Stone, IAEA, INDC(NDS)-0833, 2021). A site's number counts its element's sites in the structure's order.", "The gradients are those of the magnetic state, whose order, uneven filling of the orbitals or slight distortion can give a site a gradient or an asymmetry that the structure's symmetry forbids. Where it makes a site's atoms differ, the largest is given. An NQR line leaves out the hyperfine field of that order, which would split it.", "Our tests had no ²H. Where water or a CH₃, NH₃ or NH₄ group turns, a measured coupling is an average, and can be far smaller.", "The remaining notes are on the crystal's structure and ground state.", "In our tests on oxides, the gap in r²SCAN with a U missed measured ones by 0.5 eV on average, and was about as often too wide as too narrow.", "r²SCAN+U can choose the wrong magnetic order, or give one to a crystal that really has none."], "caution": "Some of these results are doubtful; see the notes after them.", "structure": {"cell": {"a": 5.116, "b": 5.469, "c": 7.145, "alpha": 106.31, "beta": 108.09, "gamma": 101.35}, "sites": [["Li", "2i", 0.2496, 0.6146, 0.1771], ["Mn", "1a", 0, 0, 0], ["Mn", "1b", 0, 0, 0.5], ["H", "2i", 0.3583, 0.0808, 0.3468], ["P", "2i", 0.3284, 0.6247, 0.7652], ["O", "2i", 0.1219, 0.6407, 0.8805], ["O", "2i", 0.1553, 0.9613, 0.2768], ["O", "2i", 0.2847, 0.7674, 0.6087], ["O", "2i", 0.3148, 0.3287, 0.6614], ["O", "2i", 0.3561, 0.2528, 0.0658]], "relaxed_in": "r²SCAN+U (U = 1.7 eV on Mn)", "starting_structure": "a calculated one from the Materials Project"}, "values": {"sites": {"Li": {"Vzz_1e21_V_per_m2": 0.063, "asymmetry": 0.89, "isotope": "7Li", "quadrupole_coupling_size_MHz": 0.061, "highest_NQR_line_MHz": 0.034}, "Mn1": {"Vzz_1e21_V_per_m2": -4.56, "asymmetry": 0.31, "Vzz_axis": "at 83° to its shortest bond (to O)", "isotope": "55Mn", "quadrupole_coupling_size_MHz": 36.4, "highest_NQR_line_MHz": 10.7}, "Mn2": {"Vzz_1e21_V_per_m2": -3.87, "asymmetry": 0.4, "Vzz_axis": "at 88° to its shortest bond (to O)", "isotope": "55Mn", "quadrupole_coupling_size_MHz": 30.9, "highest_NQR_line_MHz": 8.99}, "H": {"Vzz_1e21_V_per_m2": 3.03, "asymmetry": 0.1, "isotope": "2H", "quadrupole_coupling_size_MHz": 0.209, "highest_NQR_line_MHz": 0.162}, "P": {"Vzz_1e21_V_per_m2": -2.28, "asymmetry": 0.92}, "O1": {"Vzz_1e21_V_per_m2": 8.53, "asymmetry": 0.15, "isotope": "17O", "quadrupole_coupling_size_MHz": 5.28, "highest_NQR_line_MHz": 1.58}, "O2": {"Vzz_1e21_V_per_m2": -9.05, "asymmetry": 0.61, "isotope": "17O", "quadrupole_coupling_size_MHz": 5.6, "highest_NQR_line_MHz": 1.58}, "O3": {"Vzz_1e21_V_per_m2": 8.55, "asymmetry": 0.28, "isotope": "17O", "quadrupole_coupling_size_MHz": 5.3, "highest_NQR_line_MHz": 1.56}, "O4": {"Vzz_1e21_V_per_m2": 9.89, "asymmetry": 0.64, "isotope": "17O", "quadrupole_coupling_size_MHz": 6.12, "highest_NQR_line_MHz": 1.72}, "O5": {"Vzz_1e21_V_per_m2": 10.2, "asymmetry": 0.2, "isotope": "17O", "quadrupole_coupling_size_MHz": 6.29, "highest_NQR_line_MHz": 1.87}}}, "ground_state": {"method": "r²SCAN+U", "program": "dft", "energy_above_hull_meV_per_atom": 0, "magnetic_order": "antiferromagnetic"}, "notes_on_the_results": {"notes": ["By Löwdin's projections, Mn1's d orbitals hold 4.96 electrons, and dxy + dx²−y² − (dxz + dyz)/2 − dz² is −0.44, with z along the axis of Vzz; Mn2's d orbitals hold 4.93 electrons, and dxy + dx²−y² − (dxz + dyz)/2 − dz² is −0.42, with z along the axis of Vzz. These counts move charge from anions to cations, so they compare only between sites with like neighbours, and to about 0.03 electron. A positive imbalance makes Vzz more positive, but uneven p orbitals, which aren't counted, often outweigh it.", "Where the asymmetry is near 1, Vzz's sign and axis say little.", "The remaining notes are on the crystal's structure and ground state.", "The electrons with a U may settle in several states, and this is the lowest that a search found in this cell."]}, "run_times": {"this_property": ["r²SCAN+U single point with electric field gradients (36 atoms, 120 k-points, spin-polarised): 98 s on 16 vCPUs (Intel Xeon).", "r²SCAN+U single point (36 atoms, 120 k-points, spin-polarised): 2.2 min on 16 vCPUs (Intel Xeon).", "Together these used 61 vCPU-minutes."]}}